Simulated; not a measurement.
{"formula": "Rb4KCuSb2", "space_group": "R-3m", "property": "spin–orbit splittings at the band edges", "method": {"name": "r²SCAN with spin–orbit coupling", "program": "dft", "known_error": "In our tests on 11 semiconductors with no atom heavier than tellurium, r²SCAN's split-off energies were typically 5% under the measured ones (in Carrier and Wei, arXiv:cond-mat/0403409), while its gaps are usually too narrow, and its spin splittings have had only one test against measurement (Sakano et al., arXiv:1205.3005)."}, "notes": ["The bands, and so the gap, were made self-consistent with spin–orbit coupling, with no atom moved.", "The crystal has an inversion, which with time reversal keeps every level twofold, so no band's spins are split.", "Coordinates of k are in the reciprocal axes of the conventional cell.", "The remaining notes are on the crystal's structure and ground state.", "Without spin–orbit coupling, a narrow gap in r²SCAN+rVV10 of a compound of Sb, Te, Hg or Tl can be too wide as well as too narrow."], "values": {"r²SCAN_gap_without_the_coupling_eV": 1.17, "r²SCAN_gap_with_the_coupling_eV": 1.15, "valence_top_at": "zone-boundary point k = (0, 0, 1.5)", "conduction_bottom_at": "Γ", "valence_spin_splitting_meV": 0, "valence_spin_splitting_coefficient_α_eV_Å": 0, "conduction_spin_splitting_meV": 0, "conduction_spin_splitting_coefficient_α_eV_Å": 0}, "structure": {"cell": {"a": 6.116, "c": 28.431}, "sites": [["Rb", "6c", 0, 0, 0.1394], ["Rb", "6c", 0, 0, 0.284], ["K", "3a", 0, 0, 0], ["Cu", "3b", 0, 0, 0.5], ["Sb", "6c", 0, 0, 0.4129]], "relaxed_in": "r²SCAN+rVV10", "starting_structure": "a calculated one from the Open Quantum Materials Database"}, "ground_state": {"method": "r²SCAN+rVV10", "program": "dft", "energy_above_hull_meV_per_atom": 25, "magnetic_order": "none"}, "notes_on_the_results": {"notes": ["Without the coupling, neither edge is a threefold level that lies clear of the other bands, so no split-off energy is given."]}, "run_times": {"this_property": ["r²SCAN single point, 2 runs (8 atoms): 9 s (32 k-points) and 14 s (196 k-points) on 4 vCPUs (Intel Xeon).", "r²SCAN single point with band energies, 2 runs (8 atoms, 32 k-points): 11 s (bands at 19 k-points) and 32 s (bands at 40 k-points) on 4 vCPUs (Intel Xeon).", "r²SCAN+SOC single point with band energies (8 atoms, 32 k-points, with a search for the band edges over many further k-points): 5 s on 16 vCPUs (AMD EPYC).", "Together these used 5.7 vCPU-minutes."]}}